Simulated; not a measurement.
{"formula": "SrAsF5", "space_group": "Pbcm", "property": "relaxed structure and formation energy", "method": {"name": "r²SCAN", "program": "dft", "known_error": "On oxides and halides in our tests, it missed measured formation enthalpies by 0.07 eV per atom and volumes by 1% on average. Its competing phases and elements may have used one too. Put on one zero, their energies agreed within 0.13 meV per atom in nine of ten, but about one magnetic run in fifty ended in another state."}, "notes": ["A learned potential took the relaxation's first steps, and DFT finished it. No distortion of lower symmetry was looked for, except any that an order of spins or orbitals brings, so the crystal may be unstable against one.", "The hull is built from a list of measured and predicted phases of these elements, in the same method. Most of those were relaxed by a learned potential and then loosely by DFT, which in a few left the potential's cell as it was.", "A label such as F1 counts that element's sites, in the structure's order.", "The formation energy is relative to fcc Sr (ferromagnetic in r²SCAN, unlike the real metal; the moments lower that metal by about 8 meV per Sr atom), black As (not its usual form) and F₂ molecules.", "Our list of phases has no other structure of this formula, so none was compared.", "The gap of a halide in r²SCAN is typically 25 to 35% too narrow, by our tests."], "values": {"formation_energy_eV_per_atom": -3.087, "energy_above_hull_meV_per_atom": 28, "cohesive_energy_eV_per_atom": 4.38, "band_gap_eV": 5.85, "gap_is_direct": false, "least_direct_gap_eV": 5.91, "density_g_per_cm3": 4.12, "volume_Å3_per_atom": 14.82, "magnetic_order": "none", "dimensions_of_bonding": 3, "is_polar": false, "nearest_neighbours_Å": {"As–F": 1.8, "Sr–F": 2.49}, "neighbours": {"Sr": "10 F at 2.49 to 2.74 Å", "As": "5 F (1 at 1.80, 2 at 1.97 and 2 at 1.98 Å)", "F1": "1 As at 1.80 Å and 2 Sr at 2.74 Å", "F2": "1 As at 1.98 Å and 2 Sr at 2.49 and 2.63 Å", "F3": "1 As at 1.97 Å and 2 Sr at 2.51 and 2.63 Å"}, "lowest_mixture_of_other_formulas": [{"formula": "AsF3", "space_group": "Pna2_1", "share_of_atoms": 0.571, "formation_energy_eV_per_atom": -2.271, "structure_is_from": "the Materials Project"}, {"formula": "SrF2", "space_group": "Fm-3m", "share_of_atoms": 0.429, "formation_energy_eV_per_atom": -4.24, "structure_is_from": "the Materials Project"}], "energy_above_that_mixture_meV_per_atom": 28}, "structure": {"cell": {"a": 4.407, "b": 8.725, "c": 10.788}, "sites": [["Sr", "4c", -0.0096, 0.25, 0], ["As", "4d", 0.3697, 0.5653, 0.25], ["F", "4d", 0.089, 0.7144, 0.25], ["F", "8e", 0.0982, 0.0108, 0.6176], ["F", "8e", 0.5257, 0.6968, 0.1153]], "relaxed_in": "r²SCAN", "before_relaxation": {"source": "a guess, made by putting other elements into another crystal's structure, and relaxing or resizing it with learned potentials", "space_group": "Pbcm", "cell": {"a": 4.387, "b": 8.733, "c": 10.93}, "sites": [["Sr", "4c", 0.0118, 0.25, 0], ["As", "4d", 0.349, 0.5721, 0.25], ["F", "4d", 0.0589, 0.7171, 0.25], ["F", "8e", 0.0792, 0.0068, 0.6182], ["F", "8e", 0.4996, 0.7066, 0.1163]]}}, "notes_on_the_results": {"notes": ["Through its 10 F, Sr shares faces with 2 As, edges with 4 Sr, and corners with 2 Sr and 4 As. Through its 5 F, As shares faces with 2 Sr, and corners with 4 Sr.", "No moments survive from a start with parallel spins.", "The band gap is indirect, from the zone-boundary point k = (0.5, 0, 0) to Γ. The least direct gap lies at the zone-boundary point k = (0.5, 0, 0). Here k is in the reciprocal axes of the conventional cell."]}, "run_times": {"relaxation_and_ground_state": ["The learned potential PET-MAD, first guess at the structure, which DFT may not use (28 atoms): 17 s on 4 vCPUs (AMD EPYC).", "r²SCAN single point, 2 runs (28 atoms): 14 s (36 k-points, spin-polarised) and 14 s (108 k-points) on 16 vCPUs (AMD EPYC).", "r²SCAN relaxation (28 atoms, 36 k-points, 7 steps): 17 s on 16 vCPUs (AMD EPYC).", "r²SCAN single point with band energies, 3 runs (28 atoms, 45 k-points): from 7 s (bands at 13 k-points) to 20 s (bands at 62 k-points) on 16 vCPUs (AMD EPYC), summing to 39 s.", "Together these used 24 vCPU-minutes."]}}